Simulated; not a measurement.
{"formula": "Au2ZnAl6", "space_group": "Immm", "property": "relaxed structure and formation energy", "method": {"name": "r²SCAN", "program": "our DFT code", "known_error": "On alloys and other crystals with few anions or none in our tests, it missed measured formation enthalpies by 0.05 eV per atom and volumes by 1.5% on average. Its competing phases and elements may have used any of our builds. Put on one zero, their energies agreed within 0.13 meV per atom in nine of ten, but about one magnetic run in fifty ended in another state."}, "notes": ["A learned potential took the relaxation's first steps, and DFT finished it. No distortion of lower symmetry was looked for, except any that an order of spins or orbitals brings, so the crystal may be unstable against one.", "The values with spin–orbit coupling rest on a further run, with no atom moved. All the others leave it out. In our tests on six compounds, our DFT code and VASP differed by 0.01 eV per atom on average in the coupling's effect on the formation energy.", "The hull is built from a list of measured and predicted phases of these elements, in the same method. Most of those were relaxed by a learned potential and then loosely by DFT, which in a few left the potential's cell as it was.", "In our tests the cohesive energies of 22 transition metals missed by 0.4 eV per atom on average, and a compound carries its elements' errors in proportion.", "The states at the Fermi level are averaged over about 0.1 eV.", "A label such as Al1 counts that element's sites, in the structure's order.", "The formation energy is relative to fcc Au, hcp Zn and fcc Al.", "Our list of phases has no other structure of this formula, so none was compared."], "structure": {"cell": {"a": 4.219, "b": 5.98, "c": 12.677}, "sites": [["Au", "4i", 0, 0, 0.3341], ["Zn", "2a", 0, 0, 0], ["Al", "4h", 0, 0.2534, 0.5], ["Al", "8l", 0, 0.2473, 0.1658]], "relaxed_in": "r²SCAN", "before_relaxation": {"source": "a guess, made by putting other elements into another crystal's structure, and relaxing or resizing it with learned potentials", "space_group": "Immm", "cell": {"a": 4.237, "b": 5.99, "c": 12.674}, "sites": [["Au", "4i", 0, 0, 0.335], ["Zn", "2a", 0, 0, 0], ["Al", "4h", 0, 0.2537, 0.5], ["Al", "8l", 0, 0.2491, 0.1672]]}}, "values": {"formation_energy_eV_per_atom": -0.321, "energy_above_hull_meV_per_atom": 0, "cohesive_energy_eV_per_atom": 3.64, "band_gap_eV": 0.0, "states_at_fermi_level_per_eV_per_atom": 0.25, "unenhanced_sommerfeld_coefficient_mJ_per_K2_per_mol_of_atoms": 0.59, "density_g_per_cm3": 6.45, "volume_Å3_per_atom": 17.77, "magnetic_order": "none", "formation_energy_with_spin_orbit_eV_per_atom": -0.352, "band_gap_with_spin_orbit_eV": 0.0, "states_at_fermi_level_with_spin_orbit_per_eV_per_atom": 0.24, "dimensions_of_bonding": 3, "is_polar": false, "nearest_neighbours_Å": {"Zn–Al": 2.57, "Au–Al": 2.59}, "neighbours": {"Au": "8 Al (2 at 2.59 and 6 at 2.60 Å) [cube]", "Zn": "8 Al at 2.57 Å [cube]", "Al1": "2 Zn at 2.57 Å, 2 Au at 2.59 Å and 6 Al (1 at 2.95, 4 at 2.98 and 1 at 3.03 Å)", "Al2": "1 Zn at 2.57 Å, 3 Au at 2.60 Å and 6 Al at 2.96 to 3.02 Å"}, "lowest_mixture_of_other_formulas": [{"formula": "AuAl2", "space_group": "Fm-3m", "share_of_atoms": 0.667, "formation_energy_eV_per_atom": -0.483, "structure_is_from": "the Materials Project"}, {"formula": "Al", "share_of_atoms": 0.222}, {"formula": "Zn", "share_of_atoms": 0.111}], "energy_above_that_mixture_meV_per_atom": 0}, "notes_on_the_results": {"notes": ["The relaxed crystal is itself among the listed phases, one built by analogy with a form of PtAu₂Al₆.", "No lower state came from starting with parallel spins."]}, "run_times": {"relaxation_and_ground_state": ["The learned potential PET-MAD, first guess at the structure, which DFT may not use (9 atoms): 12 s on 4 vCPUs (AMD EPYC).", "Our DFT code, r²SCAN single point, 5 runs (9 atoms): from 6 s (192 k-points, light settings) to 12 s (540 k-points) on 4 vCPUs (AMD EPYC), summing to 47 s.", "Our DFT code, r²SCAN relaxation (9 atoms, 243 k-points, 5 steps): 7 s on 16 vCPUs (AMD EPYC).", "Our DFT code, r²SCAN single point with band energies (9 atoms, 320 k-points, bands at 233 k-points): 8 s on 16 vCPUs (AMD EPYC).", "Our DFT code, r²SCAN single point with density of states (9 atoms, 135 k-points, 1,080-point k-mesh for the density of states): 5 s on 16 vCPUs (AMD EPYC).", "Our DFT code, r²SCAN+SOC single point with density of states (9 atoms, 135 k-points, 1,080-point k-mesh for the density of states): 19 s on 16 vCPUs (AMD EPYC).", "Together these used 14 vCPU-minutes."]}}